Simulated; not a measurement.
{"formula": "CaSn3Te4", "space_group": "I4/mmm", "property": "electric field gradients and quadrupole couplings", "method": {"name": "r²SCAN+rVV10", "program": "dft", "known_error": "In our tests on 74 crystals, 83 quadrupole couplings of various elements lay typically 10% from the measured ones, and within 25% four times in five, though small ones can be far off."}, "notes": ["The gradients are for atoms at rest. Vzz is the tensor's principal value of largest size. A coupling is the size of eQVzz/h, for the isotope's tabulated quadrupole moment Q (Stone, IAEA, INDC(NDS)-0833, 2021). A site's number counts its element's sites in the structure's order.", "Spin–orbit coupling is left out, which can move the gradients at and beside Sn and Te. In our tests it moved some heavy elements' by next to nothing, and Bi's in Bi₂Se₃ by over half.", "The remaining notes are on the crystal's structure and ground state.", "With spin–orbit coupling a gap in r²SCAN+rVV10 is usually too narrow, so it needn't be nearer the real one than the gap without."], "caution": "The crystal's structure or ground state is in some doubt; see the notes after the results.", "structure": {"cell": {"a": 6.34, "c": 12.72}, "sites": [["Ca", "2a", 0, 0, 0], ["Sn", "2b", 0, 0, 0.5], ["Sn", "4d", 0, 0.5, 0.25], ["Te", "4c", 0, 0.5, 0], ["Te", "4e", 0, 0, 0.2502]], "relaxed_in": "r²SCAN+rVV10", "starting_structure": "a calculated one from the Open Quantum Materials Database"}, "values": {"sites": {"Ca": {"Vzz_1e21_V_per_m2": 0.188, "asymmetry": 0.01, "Vzz_axis": "along c (towards a neighbouring Te)", "isotope": "43Ca", "quadrupole_coupling_size_MHz": 0.186, "highest_NQR_line_MHz": 0.04}, "Sn1": {"Vzz_1e21_V_per_m2": 3.49, "asymmetry": 0.0}, "Sn2": {"Vzz_1e21_V_per_m2": 1.78, "asymmetry": 0.0}, "Te1": {"Vzz_1e21_V_per_m2": -25.9, "asymmetry": 0.06}, "Te2": {"Vzz_1e21_V_per_m2": -14.7, "asymmetry": 0.0}}}, "ground_state": {"method": "r²SCAN+rVV10", "program": "dft", "energy_above_hull_meV_per_atom": 14, "magnetic_order": "none"}, "notes_on_the_results": {"notes": ["The remaining notes are on the crystal's structure and ground state.", "The crystal's relaxation began in space group Cmcm with 16 atoms in the primitive cell, and ended within 0.03 Å of the higher symmetry of space group I4/mmm.", "In r²SCAN+rVV10, a gap as narrow as this crystal's is often half the real one, or less."]}, "run_times": {"this_property": ["r²SCAN+rVV10 single point with electric field gradients (16 atoms, 72 k-points): 37 s on 4 vCPUs (AMD EPYC)."]}}